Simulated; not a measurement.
{"step": "CNH2* → CNH* + H*", "face": "NiAl(110)", "about": "Part of a network of reactions for the thermal atomic layer deposition of NiAl on itself. The slab was cut from the crystal at rev-vdW-DF2's lattice (a = 2.881 Å), and is 6.2 Å thick, with its lowest 50% of atoms held and Al and Ni outermost. In rev-vdW-DF2 it had the lowest surface energy of 8 endings of 5 low-index faces that aren't polar, each in its smallest cell, at chemical potentials midway between those of the film's equilibria with its two neighbouring solids. In rev-vdW-DF2's tests of this slab with Cl, CO and an adatom, a finer k-mesh than the energies' moved an energy of adsorption by up to 0.02 eV (1.2%), a wider cell (where the site was the same) by 0.01 eV (1.1%), and more held layers by 0.04 eV (2.9%), where the percentages are of those energies' mean size.", "method": "Plane-wave PAW DFT in our DFT code. rev-vdW-DF2 made the structures and vibrations, from starts that learned potentials proposed, and r²SCAN+rVV10, optB88-vdW and RPBE are single points on those structures. optB88-vdW is close kin to rev-vdW-DF2, so their agreement shows little, and RPBE has no dispersion, so it binds large fragments too weakly. A star marks what is adsorbed. Each fragment is alone in its cell on a clean face, where a film that grows is crowded and rough. Energies are electronic, with no zero-point energy unless they say so. The slab is Al32Ni32, with its lowest 32 atoms held, in a cell of 0.94 nm² by 22.5 Å, with a dipole correction. Its k-mesh is 2×2 shifted for structures and 3×3 for energies, which are extrapolated from a Gaussian smearing of 0.2 eV. Each energy had a search for lower electronic states. rev-vdW-DF2's also tested for a magnet, and the other methods have spin only where it found one. Wavenumbers are with the slab held still, so by the reduced mass the stretch of a bond to one of its atoms is too low, by up to about half where that atom is much the lighter. Reactants and products are each at their lowest found, and apart, from runs that aren't among those timed here. Atoms count as bonded within 1.22 times the sum of their covalent radii plus 0.1 Å, and hollows of different stacking aren't told apart.", "search": "The learned potential PET-MAD began 18 scans and 40 guesses with the bonds half made, and refined the lowest, which it also tried at 24 other places. Another learned potential climbed from 32 copies of the lowest tops. DFT tried 3 of the lowest paths, and a lower one may exist. Moves between sites and conformers are taken to be faster than the step. One calculator jumped between all these structures, which is the likely cause of any warning on its trajectory's energy.", "known_errors": ["Against 15 barriers of small molecules on Ru, Rh, Ir and NiAl, derived from measurements (three are those of functionals that match molecular beams, one of them RPBE), the mean absolute error was 0.41 eV (46% of the mean size) in rev-vdW-DF2, 0.50 (55%) in r²SCAN+rVV10, 0.35 (39%) in optB88-vdW and 0.16 (18%) in RPBE. On average rev-vdW-DF2 put the 7 from the gas 0.56 eV (77%) too low, the 5 splittings on the surface 0.29 eV (31%) too low and the 3 recombinations 0.28 eV (22%) too high. In rev-vdW-DF2, 29 differences between them of over 0.2 eV (0.87 on average) were 58% off, and 86% had the right sign. So rev-vdW-DF2 missed our pass mark (0.2 eV and 25%, with differences under 50% off and 85% right in sign). RPBE met it. Trends between faces are barely tested. No measured case had a halogen, a precursor or a large ligand, or was on Mo or a silicide.", "A random 162 steps were searched again on PET-MAD alone, about three times as hard and from another seed. In rev-vdW-DF2 its top was over 0.1 eV lower (about 14% of a typical barrier) in 24, and that much higher in 11. Only 10 of the lower ones were converged saddles that lead to the products, and those were at most 0.5 eV lower.", "As a test of the program alone, VASP made r²SCAN+rVV10 single points on the same structures for 1099 steps of smaller fragments without spin. Its barriers differed from our DFT code's by a mean 0.004 eV (0.6% of their mean size), and by at most 0.03."], "outcome": "The top is a saddle that was converged on DFT's forces, with a negative curvature along its mode. DFT relaxations from its two sides gave the structures before and after it. Those could stop at 0.05 eV/Å, so either may be a shelf and no true minimum.", "top_above_the_reactants_eV": {"rev-vdW-DF2": 1.28, "r²SCAN+rVV10": 1.25, "optB88-vdW": 1.28, "RPBE": 1.63, "range": "0.38 eV, 28% of their mean size (0.03 eV without RPBE)"}, "reaction_energy_eV": {"rev-vdW-DF2": -0.15, "r²SCAN+rVV10": -0.32, "optB88-vdW": -0.15, "RPBE": 0.19, "range": "0.51 eV, 252% of their mean size (0.17 eV without RPBE)", "signs": "differ, but only by RPBE's"}, "rates": {"about": "By transition-state theory, at kT/h over the highest in free energy of the top and the two sides, with no tunnelling, diffusion or count of equivalent paths. Where two fragments meet, a constant is per site, and is to be multiplied by both coverages. The adsorbate's atoms vibrate harmonically on a rigid slab, with imaginary modes and those under 50 cm⁻¹ raised to that, which understates the entropy of what is loosely bound.", "°C": [200, 300, 400], "forward": {"rev-vdW-DF2_zero_point_change_to_the_top_eV": -0.18, "rev-vdW-DF2_prefactor_over_the_top_at_300_°C_per_s": "2.4e+12", "log10_rate_constant_per_s": {"rev-vdW-DF2": [0.7, 2.8, 4.2], "r²SCAN+rVV10": [1.0, 3.0, 4.4], "optB88-vdW": [0.7, 2.7, 4.2], "RPBE": [-3.0, -0.3, 1.6], "range": [4.0, 3.3, 2.8], "range_without_RPBE": [0.3, 0.3, 0.2]}}, "backward": {"rev-vdW-DF2_zero_point_change_to_the_top_eV": -0.05, "rev-vdW-DF2_prefactor_over_the_top_at_300_°C_per_s": "1.2e+13", "log10_rate_constant_per_s": {"rev-vdW-DF2": [-1.7, 0.9, 2.8], "r²SCAN+rVV10": [-3.2, -0.3, 1.7], "optB88-vdW": [-1.8, 0.9, 2.7], "RPBE": [-1.8, 0.9, 2.7], "range": [1.5, 1.2, 1.1], "range_without_RPBE": [1.5, 1.2, 1.1]}}}, "in_rev-vdW-DF2": {"apart": {"CNH2*": "C to 2 Al and 2 Ni", "CNH*": "C to 2 Al and 2 Ni; N to 1 Al and 1 Ni", "H*": "H to 1 Al and 2 Ni"}, "along_the_path": {"before": {"eV_against_the_top_on_the_structures_mesh": -1.26, "parting_N2–H3_Å": 1.03, "bonded": "C to 2 Al and 2 Ni; N to 1 Al"}, "top": {"eV_against_the_top_on_the_structures_mesh": 0.0, "parting_N2–H3_Å": 1.46, "bonded": "C to 2 Al and 2 Ni; N to 1 Al and 1 Ni; H to 1 Ni"}, "after": {"eV_against_the_top_on_the_structures_mesh": -1.37, "parting_N2–H3_Å": 2.77, "bonded": "C to 2 Al and 2 Ni; N to 1 Al and 1 Ni; H to 2 Ni"}}, "at_the_top": {"bonds_to_the_slab_Å": {"C1–Ni(s)": [1.88, 1.98], "C1–Al(s)": [1.98, 2.43], "N2–Al(s)": [1.98], "N2–Ni(s)": [2.28], "H3–Ni(s)": [1.65]}, "own_bonds_Å": {"C1–N2": 1.41, "N2–H4": 1.03}, "bader_charge_e": -1.61, "bader_charges_e": {"C1": -0.76, "N2": -1.21, "H3": -0.05, "H4": 0.4}, "work_function_eV": {"clean": 4.89, "with_it": 4.3}, "d_band_centre_of_the_bonded_atoms_when_clean_eV": -1.53, "largest_move_of_a_slab_atom_Å": 0.38, "wavenumbers_cm-1": "1275i 204 284 325 401 541 581 800 1051 1092 1374 3277", "structure_Å": "C1 0.00 0.00 0.62; N2 0.60 -0.96 1.47; H3 -0.19 -2.17 1.27; H4 0.53 -0.81 2.49; Al(s) 1.95 -1.34 0.07; Al(s) -1.58 1.06 0.07; Ni(s) -0.93 -1.60 -0.09; Ni(s) 1.17 1.28 -0.10"}}, "run_times": ["a search for a fragment's poses with the learned potential PET-MAD (68 atoms): 165 s on 16 vCPUs (AMD EPYC).", "a search for a step's saddles with the learned potential PET-MAD (68 atoms): 419 s on 16 vCPUs (AMD EPYC).", "rev-vdW-DF2 search for a saddle and its ends in our DFT code, with the learned potential PET-MAD choosing the steps, 2 runs (68 atoms): 276 to 349 s each on 16 vCPUs (AMD EPYC).", "rev-vdW-DF2 relaxation of a slab in our DFT code (64 atoms): 23 s on 16 vCPUs (AMD EPYC).", "rev-vdW-DF2 single point on a slab in our DFT code, with a search for lower electronic states, 3 runs (64 to 68 atoms): 11 to 182 s each on 16 vCPUs (AMD EPYC).", "r²SCAN+rVV10 single point on a slab in our DFT code, with a search for lower electronic states, 2 runs (64 to 68 atoms): 71 to 80 s each on 16 vCPUs (AMD EPYC).", "optB88-vdW single point on a slab in our DFT code, with a search for lower electronic states, 2 runs (64 to 68 atoms): 18 to 25 s each on 16 vCPUs (AMD EPYC).", "RPBE single point on a slab in our DFT code, with a search for lower electronic states, 2 runs (64 to 68 atoms): 17 to 26 s each on 16 vCPUs (AMD EPYC).", "searches for saddles and their ends with a learned potential, and not DFT (68 atoms): 17 s on one shared H100.", "rev-vdW-DF2 force constants of an adsorbate by finite differences in our DFT code (68 atoms): 166 s on 16 vCPUs (AMD EPYC)."]}